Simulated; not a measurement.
{"formula": "Ca2PdZn4Si3", "space_group": "P-4m2", "property": "Bader charges", "method": {"name": "r²SCAN, with Bader's analysis of the density", "program": "our DFT code", "known_error": "In our tests on over 100 crystals, our DFT code's and VASP's mean charges of an element differed by 0.01 e in the median, and by about 0.3 e at most, in perchlorates, where our DFT code's match a calculation with all the electrons."}, "notes": ["Sites are numbered by element in the order of the structure's list, and are given only where an element's atoms differ by 0.05 e or more.", "A Bader charge is not an oxidation state: in a salt it's usually smaller, and in an alloy it also counts how the atoms share the space.", "Our own script averages the atoms' charges, and gives any maximum of the density on a bond between two like atoms of a non-metal or metalloid to those atoms.", "Electrons between the atoms, as in an electride, count as an atom's unless the density has a maximum there."], "structure": {"cell": {"a": 4.08, "c": 10.662}, "sites": [["Ca", "2g", 0, 0.5, 0.2492], ["Pd", "1a", 0, 0, 0], ["Zn", "1c", 0.5, 0.5, 0.5], ["Zn", "1d", 0, 0, 0.5], ["Zn", "2g", 0, 0.5, 0.8615], ["Si", "1b", 0.5, 0.5, 0], ["Si", "2g", 0, 0.5, 0.6371]], "relaxed_in": "r²SCAN", "starting_structure": "a calculated one from the Alexandria database"}, "values": {"mean_charges_e": {"Ca": 1.4, "Pd": -0.72, "Zn": 0.01, "Si": -0.7}, "charges_of_unlike_sites_e": {"Zn1": 0.1, "Zn2": 0.09, "Zn3": -0.08, "Si1": -0.37, "Si2": -0.87}, "mean_basin_volumes_Å3": {"Ca": 13.7, "Pd": 21.2, "Zn": 15.7, "Si": 22.0}}, "ground_state": {"method": "r²SCAN", "program": "our DFT code", "energy_above_hull_meV_per_atom": 81, "magnetic_order": "none"}, "run_times": {"this_property": ["Our DFT code, r²SCAN single point with Bader charges (10 atoms, 486 k-points): 62 s on 4 vCPUs (Intel Xeon)."]}}